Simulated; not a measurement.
{"formula": "PdPTe", "space_group": "Pbcn", "property": "relaxed structure and formation energy", "method": {"name": "r²SCAN+rVV10", "program": "dft", "known_error": "On layered crystals in our tests, it missed measured formation enthalpies by 0.08 eV per atom and volumes by 1.9% on average. Its competing phases and elements may have used any of our builds. Put on one zero, their energies agreed within 0.13 meV per atom in nine of ten, but about one magnetic run in fifty ended in another state."}, "notes": ["A learned potential took the relaxation's first steps, and DFT finished it. No distortion of lower symmetry was looked for, except any that an order of spins or orbitals brings, so the crystal may be unstable against one.", "The values with spin–orbit coupling rest on a further run, with no atom moved. All the others leave it out.", "The hull is built from a list of measured and predicted phases of these elements, in the same method. Most of those were relaxed by a learned potential and then loosely by DFT, which in a few left the potential's cell as it was.", "In our tests the cohesive energies of 22 transition metals missed by 0.4 eV per atom on average, and a compound carries its elements' errors in proportion.", "Without spin–orbit coupling, a narrow gap in r²SCAN+rVV10 of a compound of Sb, Te, Hg or Tl can be too wide as well as too narrow."], "caution": "Some of these results are doubtful; see the notes after them.", "structure": {"cell": {"a": 14.175, "b": 6.101, "c": 6.16}, "sites": [["Pd", "8d", 0.1042, 0.2317, 0.1441], ["P", "8d", 0.0753, 0.1144, 0.7884], ["Te", "8d", 0.1563, 0.3698, 0.5266]], "relaxed_in": "r²SCAN+rVV10", "before_relaxation": {"source": "a guess, made by putting other elements into another crystal's structure, and relaxing or resizing it with learned potentials", "space_group": "Pbcn", "cell": {"a": 15.105, "b": 6.075, "c": 6.148}, "sites": [["Pd", "8d", 0.1015, 0.2313, 0.1394], ["P", "8d", 0.0714, 0.1156, 0.7841], ["Te", "8d", 0.1518, 0.3662, 0.5237]]}}, "values": {"formation_energy_eV_per_atom": -0.334, "energy_above_hull_meV_per_atom": 87, "cohesive_energy_eV_per_atom": 3.83, "band_gap_eV": 0.46, "gap_is_direct": false, "least_direct_gap_eV": 0.5, "density_g_per_cm3": 6.61, "volume_Å3_per_atom": 22.2, "magnetic_order": "none", "formation_energy_with_spin_orbit_eV_per_atom": -0.328, "band_gap_with_spin_orbit_eV": 0.46, "least_direct_gap_with_spin_orbit_eV": 0.51, "dimensions_of_bonding": 2, "is_polar": false, "nearest_neighbours_Å": {"P–P": 2.19, "Pd–P": 2.33, "P–Te": 2.52}, "neighbours": {"Pd": "2 P at 2.33 and 2.34 Å (93° apart), 3 Te (1 at 2.61, 1 at 2.64 and 1 at 3.53 Å) and 1 Pd at 3.23 Å [PdP₂Te₂ square, angles 83 to 94°; 1 more P at 3.33 Å]", "P": "1 P at 2.19 Å, 2 Pd at 2.33 and 2.34 Å and 1 Te at 2.52 Å", "Te": "1 P at 2.52 Å and 3 Pd (1 at 2.61, 1 at 2.64 and 1 at 3.53 Å)"}, "lowest_mixture_of_other_formulas": [{"formula": "PdP2", "space_group": "C2/c", "share_of_atoms": 0.5, "formation_energy_eV_per_atom": -0.493, "structure_is_from": "the Materials Project"}, {"formula": "PdTe2", "space_group": "P-3m1", "share_of_atoms": 0.5, "formation_energy_eV_per_atom": -0.349, "structure_is_from": "the Materials Project"}], "energy_above_that_mixture_meV_per_atom": 87}, "notes_on_the_results": {"notes": ["With a gap as narrow as this crystal's, r²SCAN+rVV10 can put the wrong valley lowest, as it does in Ge.", "The strongest bonds, judged by their lengths, form layers, and the shortest contact between those is Pd–Te at 3.53 Å.", "The formation energy is relative to fcc Pd (ferromagnetic in r²SCAN+rVV10, unlike the real metal; the moments lower that metal by about 10 meV per Pd atom), black P (measured enthalpies usually start from red P or else from white P, which lies higher) and trigonal Te.", "Learned potentials relaxed some other structures of this formula and put them higher, and DFT didn't calculate them, so one may still be lower.", "No moments survive from a start with parallel spins.", "The band gap is indirect, from a point near k = (0, 0, 0.14) to a point near k = (0.22, 0, 0). At their nearest, the two edges' k-points lie 0.17 Å⁻¹ apart. The least direct gap lies at Γ. Here k is in the reciprocal axes of the conventional cell."]}, "run_times": {"relaxation_and_ground_state": ["The learned potential PET-MAD, first guess at the structure, which DFT may not use (24 atoms): 11 s on 4 vCPUs (AMD EPYC).", "r²SCAN+rVV10 single point, 2 runs (24 atoms): 30 s (18 k-points, spin-polarised) and 36 s (24 k-points) on 4 vCPUs (Intel Xeon).", "r²SCAN+rVV10 single point (24 atoms, 96 k-points): 29 s on 16 vCPUs (Intel Xeon).", "r²SCAN+rVV10 relaxation, 2 runs (24 atoms): 16 s (72 k-points, 2 steps) and 49 s (32 k-points, 9 steps) on 16 vCPUs (Intel Xeon).", "r²SCAN+rVV10 single point with band energies, 2 runs (24 atoms, 48 k-points): 43 s (bands at 78 k-points) and 45 s (bands at 25 k-points) on 16 vCPUs (Intel Xeon).", "r²SCAN+rVV10+SOC single point with band energies (24 atoms, 24 k-points, bands at 16 k-points): 64 s on 16 vCPUs (Intel Xeon).", "Together these used 71 vCPU-minutes."]}}